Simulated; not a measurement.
{"formula": "Sc3Rh4In", "space_group": "R-3m", "property": "orbital make-up of the electronic states", "method": {"name": "r²SCAN, with Löwdin's projections of the states", "program": "our DFT code", "known_error": "In our tests on 61 crystals, our DFT code and VASP agreed within 0.05 eV on a centre and 1 point on a share nine times in ten, but another choice of orbitals often changes a share by 10 to 60% of itself, and typically moves a centre by 0.1 eV, or by 0.3 for an early metal's d and 0.7 for a metal's p."}, "notes": ["Our DFT code projects the states on free atoms' orbitals, made orthogonal by Löwdin's method, and our own script averages over energy, so counts and shares are approximate.", "A shell's centre is the mean energy of the middle 80% of its filled states, over all its element's atoms, and its marks are the means around their 10% and 90% points. Its count includes its share of the bonds, so a formally empty shell has one too.", "Energies are from the Fermi level, and states are counted down to −12 eV, or −17 for Sc 3d, In 5s and In 5p. A shell may have gaps between its marks, so its centre is a mean and needn't be a level. Weight in a distant band can pull a mark far out, and the centre too.", "Densities of states are of both spins, and are converged to about 5%, except beside narrow peaks and in dips. Those at the Fermi level are averaged over about 0.1 eV, so beside a steep edge they take in its tail.", "The rest of the states lies in shells that aren't named, such as most elements' outer s, or in no orbital, as between the atoms. Most metals' empty p shells aren't projected on, so their neighbours' counts and shares take in part of that weight.", "The d shell of Sc is wide enough to take in part of the neighbours' states, so its weight in the filled states and at the Fermi level can be too high.", "These states are calculated without spin–orbit coupling, which would split In 5p."], "caution": "The crystal's structure or ground state is in some doubt; see the notes after the results.", "structure": {"cell": {"a": 4.531, "c": 22.16}, "sites": [["Sc", "3a", 0, 0, 0], ["Sc", "6c", 0, 0, 0.2473], ["Rh", "6c", 0, 0, 0.1225], ["Rh", "6c", 0, 0, 0.3735], ["In", "3b", 0, 0, 0.5]], "relaxed_in": "r²SCAN", "starting_structure": "a calculated one from the Alexandria database"}, "values": {"filled_shells": {"Sc 3d": {"electrons_per_atom": 1.8, "centre_eV": -2.74, "lower_mark_eV": -4.4, "upper_mark_eV": -0.7}, "Rh 4d": {"electrons_per_atom": 8.4, "centre_eV": -2.85, "lower_mark_eV": -4.1, "upper_mark_eV": -1.7}, "In 5s": {"electrons_per_atom": 1.2, "centre_eV": -6.67, "lower_mark_eV": -8.0, "upper_mark_eV": -1.8}, "In 5p": {"electrons_per_atom": 2.3, "centre_eV": -3.51, "lower_mark_eV": -5.2, "upper_mark_eV": -0.8}}, "states_at_the_fermi_level_per_eV_per_atom": 0.2, "mean_states_per_eV_per_atom_in_ranges_from_the_fermi_level": {"−1.5 to 0 eV": 0.39, "−0.3 to 0 eV": 0.21, "0 to 0.3 eV": 0.39, "0 to 1.5 eV": 0.63}, "shares_at_the_fermi_level_percent": {"Sc 3d": 40, "Rh 4d": 26, "In 5p": 17, "In 5s": 1, "the rest": 16}, "states_at_the_fermi_level_per_eV_per_atom_of_its_element": {"Sc 3d": 0.22, "Rh 4d": 0.1, "In 5s": 0.012, "In 5p": 0.27}}, "ground_state": {"method": "r²SCAN", "program": "our DFT code", "energy_above_hull_meV_per_atom": 12, "magnetic_order": "none"}, "notes_on_the_results": {"notes": ["Within 1.5 eV of the Fermi level the density of states, per eV and atom and averaged over about 0.1 eV, is highest (1.03) at the upper end of that range. Within 1.5 eV of the Fermi level it is lowest (0.16) at −0.05 eV.", "The remaining notes are on the crystal's structure and ground state.", "The crystal lies 12 meV per atom above another structure of this formula, one from our own calculations in space group Im-3m."]}, "run_times": {"this_property": ["Our DFT code, r²SCAN single point with density of states (8 atoms, 9×9×9 k-mesh, 17×17×17 k-mesh for the density of states): 30 s on 16 vCPUs (AMD EPYC)."]}}